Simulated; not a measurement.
{"formula": "Ba2Ta6O15(TeO3)2", "space_group": "C2/m", "property": "elastic stiffness", "method": {"name": "r²SCAN, from the stresses under small strains with the atoms relaxed, at 0 K", "program": "dft", "known_error": "In our tests of r²SCAN on semiconductors and insulators without moments, the bulk modulus was typically 6% from the measured one (167 crystals), and the shear modulus 4%, mostly too high (57)."}, "notes": ["The values leave out spin–orbit coupling.", "The remaining notes are on the crystal's structure and ground state.", "In a wide-gap oxide of Ti, V, Nb, Ta, Mo or W, the gap in r²SCAN is typically 0 to 15% below the measured edge of absorption, by our tests."], "caution": "Some of these results are doubtful; see the notes after them.", "structure": {"cell": {"a": 16.751, "b": 5.694, "c": 9.613, "beta": 96.77}, "sites": [["Ba", "4i", 0.1372, 0, 0.5283], ["Ta", "4i", 0.0996, 0, 0.9192], ["Ta", "4i", 0.3236, 0, 0.8264], ["Ta", "4i", 0.4793, 0, 0.3355], ["Te", "4i", 0.2748, 0, 0.2481], ["O", "2a", 0, 0, 0], ["O", "4h", 0, 0.2791, 0.5], ["O", "4i", 0.2093, 0, 0.8479], ["O", "4i", 0.358, 0, 0.3975], ["O", "4i", 0.4181, 0, 0.721], ["O", "8j", 0.066, 0.2412, 0.7792], ["O", "8j", 0.1454, 0.2487, 0.0536], ["O", "8j", 0.218, 0.2404, 0.3307]], "relaxed_in": "r²SCAN", "starting_structure": "a measured one from the Crystallography Open Database"}, "values": {"bulk_modulus_GPa": null, "shear_modulus_GPa": null, "young_modulus_GPa": null, "poisson_ratio": null, "elastically_stable": null, "elastic_constants_GPa": null, "density_g_per_cm3": 7.12}, "ground_state": {"method": "r²SCAN", "program": "dft", "energy_above_hull_meV_per_atom": 0, "magnetic_order": "none"}, "notes_on_the_results": {"notes": ["A strain of about 1% moves atoms by up to 0.18 Å, too far for the stresses to be taken as linear in it, so there are no reliable elastic constants. The crystal is very soft along that motion, or unstable. Atoms of the site O6, counting that element's sites in the structure's order, move furthest, one of them roughly along [021], under the strain ε₂ = −1%, ε₄ = +1.5% (x along a and y in the plane of a and b).", "A linear fit to the stresses all the same gives, in GPa, C₁₁ = 277, C₁₂ = 102, C₁₃ = 114, C₂₂ = 201, C₂₃ = 81.9, C₃₃ = 185, C₄₄ = 28.1, C₅₅ = 64.3, C₆₆ = 69.1, C₁₅ = −9.3, C₂₅ = 5.0, C₃₅ = 3.3, C₄₆ = 10.8 (atoms relaxed under strains of about 1%, x along a and y in the plane of a and b). Hill's mean of those gives a bulk modulus of 136 GPa and a shear modulus of 52.4 GPa. These numbers may be far off, and don't count as results."]}, "run_times": {"this_property": ["r²SCAN relaxation in a fixed cell for the elastic constants, 8 runs (31 atoms, 45 k-points): from 29 s (7 steps) to 58 s (8 steps) on 16 vCPUs (AMD EPYC), summing to 5.5 min."]}}